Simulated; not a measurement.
{"formula": "PaPu2ZrN4", "space_group": "P2/m", "property": "band gap", "method": {"name": "HSE06, without phonons or spin–orbit coupling", "program": "dft", "known_error": "In our tests HSE06 left no gap in two magnets that are measured to have one of about 1 eV or more."}, "notes": ["The calculation keeps the crystal's symmetry, so it could miss a gap that needs orbitals or charges to order, or atoms to pair.", "The remaining notes are on the crystal's structure and ground state.", "Few compounds of Pa have been made, so a missing competing phase is likelier than usual.", "A partly filled 5f shell has several states in r²SCAN, and a calculation can end in one that is up to 0.1 eV per atom above the lowest, with another gap and another ranking of the magnetic orders. In our tests, r²SCAN's volumes for metals with moments on plutonium ran from 6% too small to 10% too large.", "The ground state's moments on plutonium are the spins alone, without the orbital moments that spin–orbit coupling brings. The real moments on plutonium, and their order, may be quite different, and in many such metals they vanish.", "DFT can miss strong correlation in the 5f bands of protactinium and plutonium, so the real states at the Fermi level may be quite different.", "r²SCAN can give a metal moments that are too large, or that the real one lacks, and can choose the wrong order."], "caution": "Some of these results are doubtful; see the notes after them.", "values": {"band_gap_eV": 0.0}, "structure": {"cell": {"a": 6.003, "b": 3.418, "c": 5.925, "beta": 108.74}, "sites": [["Pa", "1a", 0, 0, 0], ["Pu", "1e", 0.5, 0.5, 0], ["Pu", "1g", 0.5, 0, 0.5], ["Zr", "1f", 0, 0.5, 0.5], ["N", "2m", 0.2186, 0, 0.7325], ["N", "2n", 0.2214, 0.5, 0.2525]], "relaxed_in": "r²SCAN", "starting_structure": "a calculated one from the Alexandria database"}, "ground_state": {"method": "r²SCAN", "program": "dft", "energy_above_hull_meV_per_atom": 5, "band_gap_eV": 0.0, "band_gap_with_spin_orbit_eV": 0.0, "magnetic_order": "antiferromagnetic"}, "notes_on_the_results": {"notes": ["HSE06's state is the lower of two that were found with the d or f orbitals filled differently, by 3 meV per atom."]}, "run_times": {"this_property": ["HSE06 single point with band energies, 3 runs (16 atoms, 70 k-points, bands at 13 k-points, spin-polarised): 43 to 81 min each on 16 vCPUs (Intel Xeon), summing to 3.4 h.", "PBEsol+U single point, with its SCF unconverged (16 atoms, 18 k-points, spin-polarised): 1.7 min on 4 vCPUs (Intel Xeon).", "PBEsol+U single point, 3 runs (16 atoms, 18 k-points, spin-polarised): 42 s to 2.9 min each on 4 vCPUs (Intel Xeon), summing to 6.2 min.", "PBEsol+U search for the lowest filling of the orbitals (16 atoms, 18 k-points, spin-polarised, light settings): 12 min on 4 vCPUs (Intel Xeon).", "HSE06 single point with band energies, with its SCF unconverged, 2 runs (16 atoms, 70 k-points, bands at 13 k-points, spin-polarised): 5.5 to 6.7 min each on 16 vCPUs (Intel Xeon).", "Together these used 59 vCPU-hours."]}}